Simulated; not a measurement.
{"formula": "Ba(N3)2", "space_group": "P2_1/m", "property": "infrared spectrum", "method": {"name": "r²SCAN, from the harmonic vibrations at Γ and the Born charges", "program": "dft", "known_error": "In our tests of r²SCAN on 200 measured infrared and Raman lines of 41 crystals, half of the frequencies were within 1.6% and nine in ten within 7%, soft ones worst, but no intensity was compared with a measurement."}, "notes": ["By symmetry, the optical modes are 14Ag + 7Bg, seen in Raman spectra alone; and 6Au + 12Bu, seen in infrared spectra alone.", "Only a few kinds of bond are examined in naming a mode's motion, so it may also stretch others.", "The lines are at their harmonic, transverse frequencies. Stability away from Γ wasn't calculated. Intensities are areas, averaged over directions and for a mole of the formula as it's written. A relative one has the largest as 100, and is null where symmetry forbids the line. Brackets give the direction of the field that is absorbed. Only the main shares of the kinetic energy are given.", "The remaining notes are on the crystal's structure and ground state.", "r²SCAN makes azides too stable beside N₂. So an azide can seem stable though the real one would release energy by giving off N₂.", "The gap in r²SCAN is typically 20 to 30% too narrow, by our tests."], "structure": {"cell": {"a": 5.451, "b": 4.389, "c": 9.632, "beta": 99.26}, "sites": [["Ba", "2e", 0.1723, 0.25, 0.2174], ["N", "2e", 0.1384, 0.25, 0.9033], ["N", "2e", 0.3506, 0.25, 0.8923], ["N", "2e", 0.5613, 0.25, 0.8838], ["N", "2e", 0.709, 0.25, 0.3342], ["N", "2e", 0.7423, 0.25, 0.4576], ["N", "2e", 0.7752, 0.25, 0.5813]], "relaxed_in": "r²SCAN", "starting_structure": "a measured one from the Crystallography Open Database"}, "values": {"infrared_active_lines": 18, "strongest_line_cm-1": 2152, "its_intensity_km_per_mol": 2398, "total_intensity_km_per_mol": 4277, "highest_polar_longitudinal_frequency_cm-1": 2240, "lines": [{"frequency_cm-1": 43, "symmetry": "Ag", "relative_intensity": null, "raman_active": true, "kinetic_energy": "Ba 72%, N 28%"}, {"frequency_cm-1": 53, "symmetry": "Bg", "relative_intensity": null, "raman_active": true, "kinetic_energy": "Ba 78%, N 22%"}, {"frequency_cm-1": 96, "symmetry": "Ag", "relative_intensity": null, "raman_active": true, "kinetic_energy": "N 89%"}, {"frequency_cm-1": 104, "symmetry": "Bu (⊥ b)", "relative_intensity": 0, "raman_active": false, "kinetic_energy": "N 95%", "motion": "shifts N₃ groups"}, {"frequency_cm-1": 112, "symmetry": "Ag", "relative_intensity": null, "raman_active": true, "kinetic_energy": "Ba 84%, N 16%"}, {"frequency_cm-1": 117, "symmetry": "Au (∥ b)", "relative_intensity": 2, "raman_active": false, "kinetic_energy": "N 82%, Ba 18%", "motion": "shifts N₃ groups"}, {"frequency_cm-1": 121, "symmetry": "Bu (⊥ b)", "relative_intensity": 5, "raman_active": false, "kinetic_energy": "N 66%, Ba 34%", "motion": "shifts N₃ groups"}, {"frequency_cm-1": 126, "symmetry": "Bg", "relative_intensity": null, "raman_active": true, "kinetic_energy": "N 100%", "motion": "shifts N₃ groups"}, {"frequency_cm-1": 142, "symmetry": "Ag", "relative_intensity": null, "raman_active": true, "kinetic_energy": "N 96%", "motion": "shifts N₃ groups"}, {"frequency_cm-1": 143, "symmetry": "Bu (⊥ b)", "relative_intensity": 7, "raman_active": false, "kinetic_energy": "N 70%, Ba 30%", "motion": "shifts N₃ groups"}, {"frequency_cm-1": 146, "symmetry": "Bg", "relative_intensity": null, "raman_active": true, "kinetic_energy": "N 84%, Ba 16%", "motion": "turns N₃ groups"}, {"frequency_cm-1": 150, "symmetry": "Au (∥ b)", "relative_intensity": 0, "raman_active": false, "kinetic_energy": "N 95%"}, {"frequency_cm-1": 155, "symmetry": "Ag", "relative_intensity": null, "raman_active": true, "kinetic_energy": "N 84%, Ba 16%"}, {"frequency_cm-1": 166, "symmetry": "Ag", "relative_intensity": null, "raman_active": true, "kinetic_energy": "N 99%", "motion": "shifts N₃ groups"}, {"frequency_cm-1": 167, "symmetry": "Bu (⊥ b)", "relative_intensity": 0, "raman_active": false, "kinetic_energy": "N 97%", "motion": "shifts N₃ groups"}, {"frequency_cm-1": 169, "symmetry": "Au (∥ b)", "relative_intensity": 3, "raman_active": false, "kinetic_energy": "N 85%"}, {"frequency_cm-1": 179, "symmetry": "Ag", "relative_intensity": null, "raman_active": true, "kinetic_energy": "N 94%", "motion": "shifts N₃ groups"}, {"frequency_cm-1": 184, "symmetry": "Bu (⊥ b)", "relative_intensity": 0, "raman_active": false, "kinetic_energy": "N 98%"}, {"frequency_cm-1": 193, "symmetry": "Ag", "relative_intensity": null, "raman_active": true, "kinetic_energy": "N 95%", "motion": "turns N₃ groups"}, {"frequency_cm-1": 197, "symmetry": "Bg", "relative_intensity": null, "raman_active": true, "kinetic_energy": "N 94%", "motion": "shifts N₃ groups"}, {"frequency_cm-1": 212, "symmetry": "Bu (⊥ b)", "relative_intensity": 2, "raman_active": false, "kinetic_energy": "N 98%", "motion": "turns N₃ groups"}, {"frequency_cm-1": 214, "symmetry": "Bg", "relative_intensity": null, "raman_active": true, "kinetic_energy": "N 99%", "motion": "turns N₃ groups"}, {"frequency_cm-1": 218, "symmetry": "Au (∥ b)", "relative_intensity": 0, "raman_active": false, "kinetic_energy": "N 100%", "motion": "turns N₃ groups"}, {"frequency_cm-1": 645, "symmetry": "Au (∥ b)", "relative_intensity": 0, "raman_active": false, "kinetic_energy": "N 100%", "motion": "bends N₃ groups"}, {"frequency_cm-1": 649, "symmetry": "Bg", "relative_intensity": null, "raman_active": true, "kinetic_energy": "N 100%", "motion": "bends N₃ groups"}, {"frequency_cm-1": 650, "symmetry": "Bu (⊥ b)", "relative_intensity": 1, "raman_active": false, "kinetic_energy": "N 100%", "motion": "bends N₃ groups"}, {"frequency_cm-1": 651, "symmetry": "Bu (⊥ b)", "relative_intensity": 0, "raman_active": false, "kinetic_energy": "N 100%", "motion": "bends N₃ groups"}, {"frequency_cm-1": 653, "symmetry": "Ag", "relative_intensity": null, "raman_active": true, "kinetic_energy": "N 100%", "motion": "bends N₃ groups"}, {"frequency_cm-1": 658, "symmetry": "Ag", "relative_intensity": null, "raman_active": true, "kinetic_energy": "N 100%", "motion": "bends N₃ groups"}, {"frequency_cm-1": 662, "symmetry": "Au (∥ b)", "relative_intensity": 0, "raman_active": false, "kinetic_energy": "N 100%", "motion": "bends N₃ groups"}, {"frequency_cm-1": 666, "symmetry": "Bg", "relative_intensity": null, "raman_active": true, "kinetic_energy": "N 100%", "motion": "bends N₃ groups"}, {"frequency_cm-1": 1380, "symmetry": "Bu (⊥ b)", "relative_intensity": 0, "raman_active": false, "kinetic_energy": "N 100%", "motion": "stretches N–N symmetrically"}, {"frequency_cm-1": 1382, "symmetry": "Ag", "relative_intensity": null, "raman_active": true, "kinetic_energy": "N 100%", "motion": "stretches N–N symmetrically"}, {"frequency_cm-1": 1395, "symmetry": "Bu (⊥ b)", "relative_intensity": 0, "raman_active": false, "kinetic_energy": "N 100%", "motion": "stretches N–N symmetrically"}, {"frequency_cm-1": 1396, "symmetry": "Ag", "relative_intensity": null, "raman_active": true, "kinetic_energy": "N 100%", "motion": "stretches N–N symmetrically"}, {"frequency_cm-1": 2102, "symmetry": "Ag", "relative_intensity": null, "raman_active": true, "kinetic_energy": "N 100%", "motion": "stretches N–N antisymmetrically"}, {"frequency_cm-1": 2142, "symmetry": "Ag", "relative_intensity": null, "raman_active": true, "kinetic_energy": "N 100%", "motion": "stretches N–N antisymmetrically"}, {"frequency_cm-1": 2152, "symmetry": "Bu (⊥ b)", "relative_intensity": 100, "raman_active": false, "kinetic_energy": "N 100%", "motion": "stretches N–N antisymmetrically"}, {"frequency_cm-1": 2197, "symmetry": "Bu (⊥ b)", "relative_intensity": 54, "raman_active": false, "kinetic_energy": "N 100%", "motion": "stretches N–N antisymmetrically"}]}, "ground_state": {"method": "r²SCAN", "program": "dft", "energy_above_hull_meV_per_atom": 65, "magnetic_order": "none"}, "notes_on_the_results": {"notes": ["The Born charges, as means over directions and each element's atoms, are 2.87 for Ba and −0.48 for N. A line's dipole needn't follow from the mean Born charges, since their principal values run from −2.96 to 4.14 for N."]}, "run_times": {"this_property": ["r²SCAN DFPT Γ-point phonons, permittivity and Born charges with their ground state (14 atoms, 48 k-points, further k-points of its own for the field's response): 17 s on 16 vCPUs (AMD EPYC)."]}}